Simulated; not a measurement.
{"material": "amorphous SiO₂/largely crystalline HfO₂ with an oxide layer of 75% Ta and 25% Ca", "family": "dipole layers between amorphous silica and largely crystalline hafnia", "design": {"dopant": "Ca", "codopant": "Ta", "share": 75}, "added_cations_1e14_per_cm2": {"Ca": 1.81, "Ta": 5.44}, "method": "Learned potentials made this structure. NEP89 quenched the two films, and PET-MAD relaxed them, and then, with every mass set to 25 u, melted the middle of the stack at 5000 K, held it at 3200 K for 4.5 ps, cooled it to 1400 K in 9 ps and then to 100 K, and relaxed it. r²SCAN at 500 eV (PAW, Γ point, dipole correction) then relaxed it for up to 12 steps, towards 0.12 eV/Å. Atoms tagged 0 stayed where the potentials put them, and those tagged 2 moved as one body. The undoped stacks' and crystalline oxides' values were calculated beforehand in the DFT code, with the same PAW files. A threshold shift is the vacuum step of a blank, which is the same stack with a layer of HfO₂, less this stack's.", "check_against_measurements": "This method missed its check: for six elements, differences between mean shifts were 0.32 V off, where 0.25 was allowed and predicting no change gives 0.44. That supports a large change's direction, and not its size. The other quantities are unchecked. No measured shift was compared for Ca.", "limits": "There is no silicon channel, gate metal or fixed charge, and the layer was put at the interface by hand. The potentials have no explicit long-range electrostatics. PET-MAD's energies favour large dipoles more than r²SCAN's do, so it probably exaggerates differences between layers. The slab's free faces can set its gap. The melt's height is fixed by an assumed volume for each oxide, which the added thickness mostly repeats.", "note": "This is one small glass. Its step scatters from glass to glass by 0.6 to 1.2 V, depending on the layer, so only the mean of many is a prediction. A state's shares are as the DFT code divides it among the atoms, and another division would give other shares.", "zero_of_the_shifts": "The blank only adds HfO₂ to HfO₂, which should shift nothing, yet its vacuum step lies 0.26 ± 0.05 V from that of the stack with no layer, for an unknown cause. So the zero of these shifts is unsure by about that much, and those from the blank were mostly more negative than the measured ones.", "threshold_shift_of_all_cells_V": {"mean": -0.268, "standard_error": 0.07, "cells": 128, "mean_from_the_stack_with_no_layer": -0.003}, "r2SCAN": {"vacuum_step_hafnia_less_silica_eV": -1.605, "slab_gap_eV": 3.955, "highest_filled_state_shares": {"O": 0.94, "Si": 0.03, "Hf": 0.0, "Ta": 0.01, "Ca": 0.01}, "lowest_empty_state_shares": {"O": 0.35, "Si": 0.0, "Hf": 0.08, "Ta": 0.56, "Ca": 0.01}, "threshold_shift_V": 0.061, "largest_force_left_eV_per_angstrom": 0.22, "dopants": {"Ca": {"effective_coordination_number": 4.68, "oxygen_bond_angstrom": 2.297, "share_of_its_oxygens_on_Si": 0.2, "share_of_its_oxygens_on_Hf": 0.6}, "Ta": {"effective_coordination_number": 4.79, "oxygen_bond_angstrom": 1.924, "share_of_its_oxygens_on_Si": 0.42, "share_of_its_oxygens_on_Hf": 0.38}}, "Si_O_Si_bridges": 41, "oxygens_on_one_Si": 14, "O_O_bonds": 0}, "structure_from_the_learned_potentials": {"cell_angstrom": [10.5, 10.5, 30.0], "elements": "O Si Si Si O O O Si O O O O O O O Si O O Si Si O O Si O O Si O O Si O Si O Si O Si O O O Si O O O O O Si Si O O O Si O O O O Si O O Si O O O O O Si O Si O Si Si Si O O O O O Hf O Hf O O Hf Hf Hf Hf Hf O O O Hf O O O O Hf O Hf O O O O O O O O O O O O O Hf O Hf Hf O Hf Hf O O O O Hf Hf O O O Hf O O Hf O Hf Hf Hf O O O Hf O O O O Hf O O O Ta Ca O O Ta O O O O O O Ta O O Ta O O O O Ca Ta O Ta O", "tags": "1110101001101010110001001000111010000111111011110110101010000101001110101111211111112121212222212212122212221221222111112111222111222211221221211111111111111111111111111", "positions_angstrom": [[2.299, 6.534, 14.687], [6.002, 9.24, 10.629], [0.953, 5.634, 14.389], [6.634, 8.382, 7.725], [5.434, 1.658, 13.086], [3.826, 2.789, 9.04], [7.914, 9.849, 13.614], [9.465, 2.589, 8.493], [0.504, 2.255, 8.029], [7.991, 6.885, 13.589], [1.317, 7.496, 10.72], [0.215, 10.23, 7.986], [6.69, 8.204, 11.658], [9.564, 5.928, 6.305], [6.25, 0.3, 10.992], [0.152, 10.073, 6.351], [0.431, 2.958, 11.939], [6.396, 3.002, 10.942], [8.408, 1.641, 6.056], [4.251, 2.934, 7.5], [5.741, 6.997, 7.727], [6.134, 9.687, 15.89], [5.97, 5.375, 7.648], [7.142, 5.053, 6.584], [7.054, 5.599, 11.518], [5.689, 0.572, 6.318], [8.088, 7.968, 7.182], [10.138, 7.206, 8.616], [10.491, 1.632, 11.116], [1.134, 5.242, 12.826], [6.159, 4.572, 10.642], [8.391, 1.663, 7.691], [3.52, 3.562, 10.43], [6.766, 9.087, 9.167], [2.854, 0.858, 6.364], [1.548, 0.157, 5.692], [4.211, 0.313, 5.648], [1.166, 0.928, 10.225], [10.347, 6.893, 10.216], [5.04, 7.556, 17.156], [4.556, 4.778, 10.68], [8.688, 8.349, 15.828], [2.094, 4.312, 10.426], [4.683, 4.481, 7.201], [8.735, 6.882, 15.046], [7.738, 7.023, 11.985], [3.602, 9.35, 15.869], [9.364, 2.153, 10.056], [3.076, 2.492, 6.439], [6.456, 1.662, 11.84], [10.309, 5.288, 10.548], [6.43, 4.784, 9.084], [9.094, 7.407, 11.137], [9.149, 4.119, 8.096], [5.0, 8.47, 15.851], [2.651, 0.53, 7.974], [3.268, 4.511, 15.473], [9.586, 7.378, 7.082], [9.504, 0.503, 5.657], [8.792, 3.213, 5.657], [6.974, 1.133, 5.467], [3.49, 2.445, 11.586], [6.045, 9.573, 6.812], [4.05, 2.525, 13.134], [5.433, 1.809, 7.354], [8.686, 4.574, 6.602], [10.116, 0.55, 12.28], [8.783, 0.649, 13.234], [0.862, 4.458, 11.448], [1.196, 0.878, 8.608], [7.938, 1.767, 12.467], [10.424, 8.464, 6.185], [8.483, 2.664, 20.831], [3.155, 0.01, 18.957], [3.066, 2.696, 18.902], [8.452, 6.64, 19.191], [10.213, 1.321, 22.718], [3.414, 4.09, 20.391], [4.966, 8.302, 20.723], [8.226, 5.855, 16.159], [6.94, 4.26, 16.853], [10.254, 4.059, 20.406], [10.236, 9.295, 20.387], [6.859, 9.273, 20.442], [6.713, 5.1, 24.106], [1.53, 5.145, 20.214], [4.965, 9.052, 24.471], [5.012, 2.814, 20.867], [4.965, 7.684, 23.0], [6.868, 7.904, 18.973], [3.209, 3.849, 22.52], [6.713, 6.568, 22.712], [10.217, 3.849, 22.523], [10.213, 5.098, 24.109], [3.211, 1.32, 22.715], [8.393, 1.304, 19.097], [4.96, 3.803, 24.471], [1.466, 9.048, 24.472], [10.1, 7.814, 18.905], [10.212, 6.568, 22.716], [6.478, 0.33, 19.315], [1.465, 3.802, 24.483], [1.462, 0.991, 24.533], [8.463, 0.995, 24.532], [0.429, 4.315, 15.184], [8.46, 6.246, 24.53], [6.72, 3.847, 22.523], [4.964, 0.993, 24.525], [5.076, 5.372, 20.589], [4.964, 2.434, 22.999], [6.721, 9.097, 22.517], [1.516, 1.297, 19.312], [1.463, 7.683, 22.997], [1.462, 6.245, 24.53], [8.464, 7.685, 22.998], [1.317, 6.682, 18.683], [8.149, 0.518, 17.193], [1.61, 5.036, 17.46], [1.491, 7.753, 16.958], [1.36, 7.904, 20.806], [10.213, 10.345, 24.103], [3.014, 9.096, 20.385], [1.397, 2.647, 20.886], [10.31, 0.239, 18.893], [3.215, 6.569, 22.716], [6.716, 10.349, 24.102], [10.215, 9.098, 22.516], [8.544, 10.433, 20.645], [6.709, 3.967, 20.35], [8.504, 7.904, 20.882], [1.462, 2.436, 23.007], [8.465, 2.438, 23.004], [3.212, 10.345, 24.102], [8.468, 3.803, 24.481], [1.442, 10.428, 20.806], [8.458, 5.216, 20.601], [3.212, 5.098, 24.107], [6.717, 1.32, 22.712], [5.814, 5.091, 15.37], [4.965, 6.245, 24.533], [8.467, 9.052, 24.473], [5.058, 6.789, 18.99], [3.212, 9.097, 22.515], [3.93, 5.031, 18.428], [4.378, 8.875, 10.753], [0.023, 3.873, 17.094], [1.01, 1.599, 14.72], [5.018, 3.011, 16.909], [4.961, 7.509, 14.568], [3.261, 3.737, 17.176], [8.772, 3.382, 16.616], [3.768, 6.538, 12.47], [3.029, 2.014, 14.201], [9.144, 1.066, 14.771], [6.758, 5.411, 18.529], [10.298, 2.75, 18.819], [1.966, 8.533, 15.336], [10.331, 6.791, 14.649], [7.107, 2.912, 18.643], [4.333, 5.615, 14.355], [4.527, 4.106, 13.242], [2.384, 8.794, 13.206], [0.838, 9.914, 15.269], [3.138, 7.504, 19.111], [4.983, 0.85, 17.788], [2.954, 7.942, 11.713], [1.504, 2.545, 16.879], [8.014, 10.058, 15.62], [9.926, 5.248, 18.506]]}, "structure_after_r2SCAN": {"cell_angstrom": [10.5, 10.5, 30.0], "elements": "O Si Si Si O O O Si O O O O O O O Si O O Si Si O O Si O O Si O O Si O Si O Si O Si O O O Si O O O O O Si Si O O O Si O O O O Si O O Si O O O O O Si O Si O Si Si Si O O O O O Hf O Hf O O Hf Hf Hf Hf Hf O O O Hf O O O O Hf O Hf O O O O O O O O O O O O O Hf O Hf Hf O Hf Hf O O O O Hf Hf O O O Hf O O Hf O Hf Hf Hf O O O Hf O O O O Hf O O O Ta Ca O O Ta O O O O O O Ta O O Ta O O O O Ca Ta O Ta O", "tags": "1110101001101010110001001000111010000111111011110110101010000101001110101111211111112121212222212212122212221221222111112111222111222211221221211111111111111111111111111", "positions_angstrom": [[2.287, 6.776, 14.496], [5.963, 9.317, 10.583], [0.99, 5.826, 14.22], [6.634, 8.382, 7.725], [5.387, 1.725, 13.068], [3.826, 2.789, 9.04], [8.055, 9.867, 13.592], [9.465, 2.589, 8.493], [0.504, 2.255, 8.029], [7.938, 6.999, 13.544], [1.257, 7.556, 10.709], [0.215, 10.23, 7.986], [6.622, 8.313, 11.658], [9.564, 5.928, 6.305], [6.182, 0.379, 10.944], [0.152, 10.073, 6.351], [0.431, 3.017, 11.905], [6.349, 3.082, 10.97], [8.408, 1.641, 6.056], [4.251, 2.934, 7.5], [5.741, 6.997, 7.727], [6.268, 9.797, 15.739], [5.97, 5.375, 7.648], [7.142, 5.053, 6.584], [6.953, 5.705, 11.511], [5.689, 0.572, 6.318], [8.088, 7.968, 7.182], [10.138, 7.206, 8.616], [10.516, 1.673, 11.094], [1.244, 5.299, 12.713], [6.1, 4.639, 10.636], [8.391, 1.663, 7.691], [3.476, 3.613, 10.381], [6.766, 9.087, 9.167], [2.854, 0.858, 6.364], [1.548, 0.157, 5.692], [4.211, 0.313, 5.648], [1.191, 0.949, 10.221], [10.303, 6.94, 10.215], [5.177, 7.682, 16.988], [4.494, 4.846, 10.598], [8.779, 8.433, 15.793], [2.024, 4.31, 10.286], [4.683, 4.481, 7.201], [8.789, 7.025, 14.927], [7.67, 7.124, 11.946], [3.692, 9.503, 15.708], [9.365, 2.161, 10.052], [3.076, 2.492, 6.439], [6.414, 1.718, 11.823], [10.254, 5.34, 10.563], [6.43, 4.784, 9.084], [9.018, 7.473, 11.078], [9.149, 4.119, 8.096], [5.097, 8.653, 15.716], [2.651, 0.53, 7.974], [3.421, 4.886, 15.395], [9.586, 7.378, 7.082], [9.504, 0.503, 5.657], [8.792, 3.213, 5.657], [6.974, 1.133, 5.467], [3.437, 2.563, 11.598], [6.045, 9.573, 6.812], [4.06, 2.679, 13.118], [5.433, 1.809, 7.354], [8.686, 4.574, 6.602], [10.147, 0.613, 12.261], [8.813, 0.72, 13.198], [0.86, 4.502, 11.376], [1.196, 0.878, 8.608], [7.905, 1.777, 12.421], [10.424, 8.464, 6.185], [8.63, 2.938, 20.724], [3.347, 0.388, 18.978], [3.136, 3.049, 18.823], [8.597, 6.892, 19.067], [10.369, 1.595, 22.608], [3.505, 4.433, 20.292], [5.124, 8.552, 20.628], [8.403, 5.965, 16.07], [7.032, 4.486, 16.732], [10.373, 4.322, 20.296], [10.411, 9.533, 20.277], [7.034, 9.49, 20.342], [6.869, 5.374, 23.996], [1.642, 5.426, 20.099], [5.12, 9.326, 24.36], [5.145, 3.045, 20.675], [5.12, 7.958, 22.89], [7.008, 8.142, 18.848], [3.364, 4.123, 22.41], [6.868, 6.841, 22.602], [10.372, 4.123, 22.413], [10.368, 5.372, 23.999], [3.366, 1.594, 22.605], [8.575, 1.518, 18.999], [5.116, 4.076, 24.361], [1.621, 9.322, 24.362], [10.273, 8.033, 18.805], [10.368, 6.842, 22.606], [6.691, 0.583, 19.32], [1.62, 4.076, 24.373], [1.618, 1.265, 24.423], [8.618, 1.269, 24.422], [0.486, 4.544, 15.089], [8.615, 6.52, 24.42], [6.876, 4.121, 22.413], [5.12, 1.267, 24.415], [5.209, 5.633, 20.477], [5.119, 2.708, 22.889], [6.876, 9.371, 22.407], [1.649, 1.566, 19.254], [1.618, 7.957, 22.887], [1.617, 6.519, 24.42], [8.619, 7.959, 22.888], [1.515, 6.97, 18.532], [8.344, 0.59, 17.183], [1.655, 5.312, 17.319], [1.608, 7.967, 16.799], [1.547, 8.178, 20.713], [10.368, 10.619, 23.993], [3.186, 9.402, 20.296], [1.53, 2.93, 20.799], [10.502, 0.469, 18.785], [3.37, 6.843, 22.606], [6.871, 10.622, 23.992], [10.371, 9.372, 22.406], [8.742, 10.672, 20.546], [6.865, 4.26, 20.248], [8.669, 8.154, 20.764], [1.618, 2.71, 22.896], [8.62, 2.712, 22.894], [3.368, 10.619, 23.992], [8.624, 4.077, 24.371], [1.575, 10.698, 20.737], [8.586, 5.495, 20.507], [3.367, 5.371, 23.997], [6.872, 1.593, 22.602], [6.014, 5.262, 15.161], [5.12, 6.519, 24.423], [8.622, 9.326, 24.363], [5.177, 7.066, 18.867], [3.368, 9.371, 22.405], [3.905, 5.393, 18.362], [4.346, 8.953, 10.593], [0.05, 4.128, 16.983], [1.012, 1.793, 14.657], [5.088, 3.458, 16.919], [5.059, 7.693, 14.422], [3.261, 4.068, 17.058], [8.834, 3.499, 16.548], [3.838, 6.676, 12.343], [3.036, 2.302, 14.237], [9.15, 1.224, 14.71], [6.872, 5.634, 18.429], [10.425, 2.992, 18.734], [2.066, 8.728, 15.148], [10.322, 6.94, 14.383], [7.184, 3.113, 18.578], [4.51, 5.808, 14.189], [4.614, 4.231, 13.148], [2.5, 8.994, 13.048], [0.889, 10.073, 15.072], [3.29, 7.888, 18.951], [5.11, 1.798, 18.523], [2.956, 8.042, 11.584], [1.582, 2.845, 16.781], [8.115, 10.155, 15.593], [9.992, 5.452, 18.402]]}, "run_times": ["melt and quench of 2 cells with the learned potential PET-MAD, 64 runs (169 atoms): 2,121 to 4,996 s each on 4 vCPUs (AMD EPYC, Intel Xeon).", "r²SCAN relaxation, 128 runs (169 atoms): 104 to 1,045 s each on 16 vCPUs (AMD EPYC, Intel Xeon).", "HSE06 single point, 4 runs (169 atoms): 406 to 755 s each on 16 vCPUs (AMD EPYC)."]}